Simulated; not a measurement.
{"formula": "TiMnAl2", "space_group": "P4/mmm", "property": "relaxed structure and formation energy", "method": {"name": "r²SCAN", "program": "dft", "known_error": "On magnetic metals in our tests, it missed measured formation enthalpies by 0.08 eV per atom and volumes by 2% on average. Its competing phases and elements may have used any of our builds. Put on one zero, their energies agreed within 0.13 meV per atom in nine of ten, but about one magnetic run in fifty ended in another state."}, "notes": ["A learned potential took the relaxation's first steps, and DFT finished it. No distortion of lower symmetry was looked for, except any that an order of spins or orbitals brings, so the crystal may be unstable against one.", "The hull is built from a list of measured and predicted phases of these elements, in the same method. Most of those were relaxed by a learned potential and then loosely by DFT, which in a few left the potential's cell as it was.", "In our tests the cohesive energies of 22 transition metals missed by 0.4 eV per atom on average, and a compound carries its elements' errors in proportion.", "The states at the Fermi level are averaged over about 0.1 eV.", "The formation energy is relative to ω-Ti (lower in r²SCAN than its usual form), antiferromagnetic δ-Mn (lower in r²SCAN than its usual form) and fcc Al.", "Our list of phases has no other structure of this formula, so none was compared.", "r²SCAN can give a metal moments that are too large, or that the real one lacks, and can choose the wrong order."], "caution": "Some of these results are doubtful; see the notes after them.", "values": {"formation_energy_eV_per_atom": -0.372, "energy_above_hull_meV_per_atom": 25, "cohesive_energy_eV_per_atom": 4.15, "band_gap_eV": 0.0, "states_at_fermi_level_per_eV_per_atom": 0.66, "unenhanced_sommerfeld_coefficient_mJ_per_K2_per_mol_of_atoms": 1.55, "density_g_per_cm3": 4.36, "volume_Å3_per_atom": 14.94, "magnetic_order": "ferromagnetic", "kind_of_order_is_decided_in_this_method": false, "net_moment_μB_per_formula_unit": 3.07, "dimensions_of_bonding": 3, "is_polar": false, "nearest_neighbours_Å": {"Mn–Al": 2.66, "Ti–Ti": 2.8}, "neighbours": {"Ti": "4 Ti at 2.80 Å and 8 Al at 2.84 Å [cuboctahedron]", "Mn": "8 Al at 2.66 Å and 4 Mn at 2.80 Å [cuboctahedron]", "Al": "4 Mn at 2.66 Å, 4 Al at 2.80 Å and 4 Ti at 2.84 Å [cuboctahedron]"}, "shortest_distances_of_other_pairs_Å": {"Ti–Mn": 3.81}, "lowest_mixture_of_other_formulas": [{"formula": "TiAl2", "space_group": "I4_1/amd", "share_of_atoms": 0.5, "formation_energy_eV_per_atom": -0.471, "structure_is_from": "the Materials Project"}, {"formula": "Ti3Mn8Al5", "space_group": "I4/mmm", "share_of_atoms": 0.444, "formation_energy_eV_per_atom": -0.321, "structure_is_from": "our own calculations"}, {"formula": "MnAl", "space_group": "P4/mmm", "share_of_atoms": 0.056, "formation_energy_eV_per_atom": -0.324, "structure_is_from": "the Materials Project"}], "energy_above_that_mixture_meV_per_atom": 25}, "structure": {"cell": {"a": 2.801, "c": 7.616}, "sites": [["Ti", "1a", 0, 0, 0], ["Mn", "1b", 0, 0, 0.5], ["Al", "2h", 0.5, 0.5, 0.2665]], "relaxed_in": "r²SCAN", "before_relaxation": {"source": "a calculated one from the Alexandria database", "space_group": "P4/mmm", "cell": {"a": 2.809, "c": 7.425}, "sites": [["Ti", "1a", 0, 0, 0], ["Mn", "1b", 0, 0, 0.5], ["Al", "2h", 0.5, 0.5, 0.2732]]}}, "notes_on_the_results": {"notes": ["The magnetic order is undecided, since the lowest states are too close to rank with confidence."]}, "run_times": {"relaxation_and_ground_state": ["The learned potential PET-OMat, first guess at the structure, which DFT may not use (4 atoms): 12 s on 4 vCPUs (AMD EPYC).", "r²SCAN single point, 12 runs (spin-polarised): from 6 s (4 atoms, 486 k-points, light settings) to 13 s (8 atoms, 400 k-points, light settings) on 4 vCPUs (AMD EPYC), summing to 1.8 min.", "r²SCAN single point, 4 runs (spin-polarised): from 10 s (16 atoms, 150 k-points, light settings) to 13 s (8 atoms, 1,734 k-points) on 16 vCPUs (AMD EPYC), summing to 45 s.", "r²SCAN relaxation (4 atoms, 845 k-points, spin-polarised, 6 steps): 22 s on 4 vCPUs (AMD EPYC).", "r²SCAN relaxation, 3 runs (spin-polarised): from 15 s (8 atoms, 336 k-points, 7 steps) to 19 s (8 atoms, 1,734 k-points, 5 steps) on 16 vCPUs (AMD EPYC), summing to 50 s.", "r²SCAN single point with band energies (4 atoms, 3,468 k-points, bands at 328 k-points, spin-polarised): 9 s on 16 vCPUs (AMD EPYC).", "Together these used 37 vCPU-minutes."]}}